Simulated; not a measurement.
{"formula": "Sr2FeO3Br", "space_group": "P4/nmm", "property": "core-level shift in X-ray photoemission", "of": {"line": "O 1s", "reference": "IrO₂, in space group 136"}, "method": {"name": "r²SCAN without a U or spin–orbit coupling, with a core electron taken out of one atom in a supercell of 112 atoms, and the valence electrons relaxed (ΔSCF). Our own script subtracts the reference crystal's result", "program": "VASP 6.6.1, with our DFT code and pydefect 0.10.1 for a charged supercell's images", "known_error": "Our only tests on magnets were ten lines of Fe, Co, Ni, NiO, Co₃Sn₂S₂, CuBi₂O₄ and VN (to which r²SCAN gives moments), of which divalent Cu's lay 1.5 eV below the measured one, and the others from 0.7 below to 0.4 above, while in ionic oxides without moments most lines were about 1 eV too high."}, "notes": ["The spins were started in the crystal's antiferromagnetic order, but without its U. The reference, IrO₂, is calculated with no moments allowed, so any shift includes what the moments themselves do.", "The hole leaves the supercell charged. The screening part includes a correction of +0.33 eV for its periodic images, with the electrons' permittivity of 4.3 to 5.0 that our DFT code gives in PBEsol+U.", "Counted from the valence band's top, as the known error's measurements of such crystals are too, a shift tells as much of that top as of the atom's charge. Counted from the Fermi level, as most spectra are, the line would lie higher by up to that top's real distance from the conduction band. The top is r²SCAN's, whose error differs between kinds of state, so a small shift between two crystals with unlike tops may be the functional's.", "The sites of O are numbered as the structure lists them, and a value without a site is the mean over its atoms.", "A positive shift is a higher binding energy than the reference's. The initial-state part is from the level's depth in the ground state, and the screening part is positive where the hole is screened less well than in the reference. Satellites, vibrations and surfaces are left out.", "The level's depth is from the crystal's own cell, and the screening part from two runs of the supercell with the same settings, with the hole and without. There the hole's atom is a species of its own, and the others may have softer PAW files.", "The reference was calculated at its measured structure.", "The remaining notes are on the crystal's structure and ground state.", "In our tests on oxides, the gap in r²SCAN with a U missed measured ones by 0.5 eV on average, and was about as often too wide as too narrow.", "r²SCAN+U+rVV10 can choose the wrong magnetic order, or give one to a crystal that really has none."], "values": {"binding_energy_from_the_valence_band_top_eV": 528.43, "binding_energy_shift_eV": -1.57, "initial_state_part_eV": -2.69, "screening_part_eV": 1.12, "binding_energy_from_the_valence_band_top_by_site_eV": {"O1": 528.37, "O2": 528.46}, "binding_energy_shift_by_site_eV": {"O1": -1.63, "O2": -1.54}, "initial_state_part_by_site_eV": {"O1": -2.72, "O2": -2.67}, "screening_part_by_site_eV": {"O1": 1.09, "O2": 1.13}, "counted_from": "the valence band's top", "reference_counted_from": "the Fermi level"}, "structure": {"origin_choice": 2, "cell": {"a": 3.929, "c": 15.15}, "sites": [["Sr", "2c", 0.25, 0.25, 0.0905], ["Sr", "2c", 0.25, 0.25, 0.3234], ["Fe", "2c", 0.25, 0.25, 0.8048], ["O", "2c", 0.25, 0.25, 0.9299], ["O", "4f", 0.75, 0.25, 0.2168], ["Br", "2c", 0.25, 0.25, 0.5848]], "relaxed_in": "r²SCAN+U+rVV10 (U = 2.5 eV on Fe)", "starting_structure": "a measured one from the Crystallography Open Database"}, "ground_state": {"method": "r²SCAN+U+rVV10", "program": "our DFT code", "energy_above_hull_meV_per_atom": 0, "magnetic_order": "antiferromagnetic"}, "run_times": {"this_property": ["Our DFT code, PBEsol+U DFPT permittivity and Born charges with their ground state (28 atoms, 36 k-points, further k-points of its own for the field's response, spin-polarised): 82 s on 16 vCPUs (AMD EPYC).", "pydefect, image-charge correction: 2 s on 4 vCPUs (Intel Xeon).", "Its runs, timed or not, include those on its reference."]}}